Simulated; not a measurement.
{"formula": "Sc3IrAg", "space_group": "Cmcm", "property": "magnetic ground state among collinear orders", "method": {"name": "r²SCAN", "program": "dft", "known_error": "On metals with no moment on V to Ni or in an f shell in our tests, it told rightly whether a magnet has a net moment or is an antiferromagnet in 4 of 7, gave moments to 7 of 18 that have no magnetic order, and made weak magnets' moments several times too large. Its competing phases and elements may have used any of our builds. Put on one zero, their energies agreed within 0.13 meV per atom in nine of ten, but about one magnetic run in fifty ended in another state."}, "notes": ["The moments are spins alone, and a site's is that within a sphere whose radius is about 0.4 of its atom's shortest bond.", "A label such as Sc1 counts that element's sites, in the structure's order.", "The values with spin–orbit coupling rest on a further run, with no atom moved and the spins started along c. All the others leave it out.", "The polarisation is averaged over about 0.1 eV.", "r²SCAN can give a metal moments that are too large, or that the real one lacks, and can choose the wrong order."], "caution": "Some of these results are doubtful; see the notes after them.", "values": {"magnetic_order": "ferromagnetic", "kind_of_order_is_decided_in_this_method": false, "net_moment_μB_per_formula_unit": 1.26, "magnetisation_T": 0.15, "site_moments_μB": {"Sc1": 0.35, "Sc3": 0.34}, "spin_polarisation_at_fermi_level_percent": 4, "with_spin_orbit": {"sizes_of_spin_moments_μB": {"Sc": {"from": 0.02, "to": 0.35}}, "net_spin_moment_μB_per_formula_unit": 1.22}, "without_it_on_the_same_k_points": {"sizes_of_spin_moments_μB": {"Sc": {"from": 0.02, "to": 0.35}}, "net_spin_moment_μB_per_formula_unit": 1.2}, "list_of_orders": [{"order": "parallel spins", "energy_meV_per_magnetic_atom": 0}, {"order": "spins opposed in none of the Sc1–Sc1 pairs at 3.25 Å, none at 4.71 Å, none of the Sc3–Sc3 pairs at 4.71 Å and all of the Sc1–Sc3 pairs at 6.44 Å", "energy_meV_per_magnetic_atom": 2.0}, {"order": "spins opposed in none of the Sc1–Sc1 pairs at 3.25 Å and half at 4.71 Å (0.4 μB on only half of the Sc)", "energy_meV_per_magnetic_atom": 9.6}]}, "structure": {"cell": {"a": 4.708, "b": 17.388, "c": 4.713}, "sites": [["Sc", "4c", 0, 0.0642, 0.25], ["Sc", "4c", 0, 0.25, 0.25], ["Sc", "4c", 0, 0.4354, 0.25], ["Ir", "4c", 0, 0.8433, 0.25], ["Ag", "4c", 0, 0.6558, 0.25]], "relaxed_in": "r²SCAN", "starting_structure": "a calculated one from the Alexandria database"}, "ground_state": {"method": "r²SCAN", "program": "dft", "energy_above_hull_meV_per_atom": 84}, "notes_on_the_results": {"notes": ["By their coarse meshes of k-points, the list's energies can be several meV off.", "The magnetic order is undecided, since the lowest states are too close to rank with confidence. One of them has opposed spins and no net moment, and the values are for another.", "This is the lowest state found from 21 collinear starts. The list's distances and energies, per magnetic atom, are from rougher runs with fewer k-points, on the structure relaxed from parallel spins. With the two compared states relaxed and with the full k-points, the best other state lies 1.0 meV per magnetic atom higher. The list leaves out further states, from +27 up. The atoms that count as magnetic here are 2/3 of the Sc."]}}